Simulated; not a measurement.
{"series": "Ge adatoms on faces of Ir", "what_changes": "the face", "about": "These values are gathered from the members' own records, and the series may have further members that aren't given here. A pair of members is compared in the methods that have both. The methods disagree on it if two put it in opposite orders, each by more than any stated margin, and it's otherwise too close to tell if one is within that margin. Signs are counted likewise. A percentage is null where the mean size is within the margin. Agreement between methods doesn't show that they're right.", "quantities": [{"quantity": "barrier for hopping, in the easiest direction, in eV", "methods_and_checks": ["Plane-wave PAW in the DFT code. Sites and paths were searched on a learned potential that was corrected to each member's first method, and were converged in every semilocal one, while any hybrid's values are single points. A barrier for hopping is the highest saddle on the lowest route that was found from the adatom's lowest site to a copy of it, less that site's energy. On flat faces, mostly of metals, r²SCAN+rVV10's barriers have a median error of 26% against 87 measurements, which misses our mark of 20%."], "members": [{"member": "Ir(100)", "r²SCAN+rVV10": 0.937, "PBEsol": 0.941, "RPBE": 0.782}, {"member": "Ir(110)", "note": "Its own record lists a doubt.", "PBEsol": 0.367, "r²SCAN+rVV10": 0.357, "RPBE": 0.294}, {"member": "Ir(111)", "r²SCAN+rVV10": 0.207, "PBEsol": 0.196, "RPBE": 0.166}], "agreement": {"margin": 0.02, "all methods": {"on_each_member's_sign": {"agree": 3, "disagree": 0}, "on_each_pair's_order": {"agree": 3, "disagree": 0}}, "PBEsol against r²SCAN+rVV10": {"on_each_member's_sign": {"agree": 3, "disagree": 0}, "on_each_pair's_order": {"agree": 3, "disagree": 0}, "mean_difference": 0.001, "mean_absolute_difference_as_percent_of_the_mean_size": 1.7, "mean_absolute_difference_in_changes_between_members_as_percent_of_their_mean_size": 2.9}, "RPBE against r²SCAN+rVV10": {"on_each_member's_sign": {"agree": 3, "disagree": 0}, "on_each_pair's_order": {"agree": 3, "disagree": 0}, "mean_difference": -0.0863, "mean_absolute_difference_as_percent_of_the_mean_size": 17.3, "mean_absolute_difference_in_changes_between_members_as_percent_of_their_mean_size": 15.6}}}, {"quantity": "adsorption energy, in eV", "methods_and_checks": ["Plane-wave PAW in the DFT code. Sites and paths were searched on a learned potential that was corrected to each member's first method, and were converged in every semilocal one, while any hybrid's values are single points. An adsorption energy is from the clean slab and the free atom, and is negative where the atom binds. Against 26 measured adsorption energies of metal atoms, nearly all on metals, r²SCAN+rVV10's median error is 26% (0.53 eV; always guessing the measured median gives 15%), and it binds too strongly in 21. That misses our mark of 10%."], "members": [{"member": "Ir(100)", "r²SCAN+rVV10": -6.43, "PBEsol": -6.472, "RPBE": -5.426}, {"member": "Ir(110)", "note": "Its own record lists a doubt.", "PBEsol": -6.369, "r²SCAN+rVV10": -6.209, "RPBE": -5.247}, {"member": "Ir(111)", "r²SCAN+rVV10": -5.369, "PBEsol": -5.442, "RPBE": -4.532}], "agreement": {"margin": 0.02, "all methods": {"on_each_member's_sign": {"agree": 3, "disagree": 0}, "on_each_pair's_order": {"agree": 3, "disagree": 0}}, "PBEsol against r²SCAN+rVV10": {"on_each_member's_sign": {"agree": 3, "disagree": 0}, "on_each_pair's_order": {"agree": 3, "disagree": 0}, "mean_difference": -0.0917, "mean_absolute_difference_as_percent_of_the_mean_size": 1.5, "mean_absolute_difference_in_changes_between_members_as_percent_of_their_mean_size": 11.1}, "RPBE against r²SCAN+rVV10": {"on_each_member's_sign": {"agree": 3, "disagree": 0}, "on_each_pair's_order": {"agree": 3, "disagree": 0}, "mean_difference": 0.934, "mean_absolute_difference_as_percent_of_the_mean_size": 15.6, "mean_absolute_difference_in_changes_between_members_as_percent_of_their_mean_size": 15.7}}}]}